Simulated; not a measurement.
{"defect": "a vacancy of O", "passivant": "S", "place": "0.3 Å into the orthorhombic Hf₀.₅Zr₀.₅O₂ from interface 1, orthorhombic Hf₀.₅Zr₀.₅O₂(100) under amorphous SiO₂", "stack": "orthorhombic Hf₀.₅Zr₀.₅O₂(100) on amorphous SiO₂", "series": ["the passivants of one O vacancy (at O233, a vacancy of O) in a stack of orthorhombic Hf₀.₅Zr₀.₅O₂(100) on amorphous SiO₂, by the passivant"], "model": "The clean cell has 261 atoms and is 11.3 × 11.3 Å in the plane. It repeats 13 Å of orthorhombic Hf₀.₅Zr₀.₅O₂ and 13 Å of amorphous SiO₂, with no vacuum. The periodic stack has 13 Å of orthorhombic Hf₀.₅Zr₀.₅O₂(100), at its own lattice, and 13 Å of amorphous SiO₂, with two abrupt interfaces and no hydrogen. The crystal's longest axis is normal to the interfaces, so it is polarised along them, and not across them. The glass was melted and quenched between the crystal's faces, with springs to keep the crystal whole, on the learned potential NEP89, and then annealed on the learned potential PET-MAD, while a restraint kept the layers from polarising along the normal. This one was chosen from 8 that r²SCAN relaxed, by their energies, gaps, built-in fields and odd coordinations. It was made with Hf, of which Zr then replaced half, in an ordered pattern. r²SCAN aged it by keeping whichever of 252 local disturbances lowered it, and relaxed its atoms and its period. It is one model of many possible local structures.", "method": "Plane-wave PAW DFT in our DFT code, with waves that fade out about a cutoff of 510 eV and end at 561, the one k-point (¼, ¼, ¼) and 0.01 eV of Gaussian smearing. The meta-GGA r²SCAN and the screened hybrid HSE06 each relaxed all the atoms, at a fixed lattice. The learned potential PET-MAD, which knows no charge, relaxed 42 starts of the bare defect and 46 with the passivant, and proposed their forms. Rough neutral single points, and then the relaxed states' orbitals, suggested which charges could be stable with the Fermi level between about -0.6 and 6.9 eV on HSE06's scale below. No charge past ±4 was tried, nor past ±2 in a cell that differs from the clean one only by an O atom or an added H. This case is an exception, as its search went on to +6. r²SCAN relaxed the likeliest forms, and any that were built by rule, with the charge +2, +1, 0, −1 or −2 when bare and +4, +3, +2, +1, 0, −1 or −2 with the passivant. In each charge that the bare defect or the passivated one held, it also relaxed any new form among the lowest two that another learned potential found from those forms and 32 or more distortions. For the bare and the passivated defect that search had two rounds, whose starts and forms are counted together, repeats included. The second had more and other distortions, and handed up to twice as many forms to r²SCAN. HSE06 relaxed the lowest of them, and further starts. Each charge's lowest state was then solved again with a free spin and a search for lower electronic states. A charge counts only if it stays at the defect, and its periodic images are removed by this study's own solution of Komsa and Pasquarello's model for layered dielectrics. The single points are only of the charges that HSE06 holds. So small a cell can't show a shallow level. A layer's band edges are calculated apart, in the same functional on a k-mesh, and lined up by the potential at its inner atoms. They are the bulk material's, and lack a thin layer's confinement, though a monolayer's are those of the lone sheet. A crystal's have r²SCAN's shift from spin–orbit coupling, which nothing else has, and a glass's lie in the tails of its bands. No energy has vibrations or temperature.", "known_errors": "Against 10 measured activation energies of H₂'s reaction with dangling bonds and of the H's loss, with zero-point terms, HSE06 was 0.35 eV off on average (16% of their size). That missed our marks, but beat predicting no change between like cases. The others' mean misses were: HISS 0.36 eV (17%), r²SCAN 0.39 eV (18%). At the Si and Ge of a channel, its barriers counted from H₂ in the gas were on average 0.33 eV too low (21%), and its energies to free an H atom 0.48 eV too high (18%). Some of the measured barriers count from H₂ dissolved in the oxide, which could move that first error by 0.1 eV (6%) either way. Those are all in Si, SiGe, SiC or SiO₂, and no other material's, passivant's or step's energy was checked. r²SCAN's anharmonic X–H stretches were on average 2.6% from 12 measured ones, some of them on free surfaces. That failed our check, as it did no better between like cases than predicting no change. Against 10 measured levels of dangling bonds at Si and SiC under SiO₂, HSE06 was 0.58 eV off on average (28% of the gap). That failed our check, as it did no better between like cases than predicting no change. On Si its +1/0 levels were on average 0.31 eV too low (28%), and its 0/−1 levels 0.13 eV too high (12%). On SiC those of a C adatom over a second-layer C, which may not be the measured centre, were 2.01 eV too high (62%). Against 46 measured levels of main-group defects in bulk crystals, placed in the middle of such stacks' channels, HSE06 gave a value for 43, and was 0.13 eV off on average (7% of the gap). That missed our marks, but beat predicting no change between like cases. Against 24 measured levels of transition metals placed likewise, HSE06 was 0.18 eV off on average (13% of the gap). That passed our check. Against 9 measured levels in insulators, which are less surely assigned, HSE06 gave a value for 7, and was 0.54 eV off on average (8% of the insulator's calculated gap), mostly too low. That missed our marks, but beat predicting no change between like cases. Against 36 measured valence offsets at insulators, HSE06 was 0.73 eV off on average (36% of their size), mostly too low. That missed our marks, but beat predicting no change between like cases. HSE06's isotropic hyperfine couplings were a median of 22% from 9 measured ones. That missed our marks, but beat predicting no change between like cases. A 4×4 k-mesh moved r²SCAN's formation energies of seven defects by up to 0.03 eV (about 1%) in a stack on Si that is 12 Å wide, and a Si vacancy's by 0.18 eV (about 5%) in one of 11 Å. The search for forms had one round unless the method says two, and it can miss a lower one, above all in a glass. After one round, a harder search put some charge over 0.1 eV lower in r²SCAN in 18 of 70 random defects, by 0.55 eV on average (19% of those formation energies) and up to 1.3. After two, a third round did so in 8 of 50 others, by 0.47 eV on average (23% of those formation energies) and up to 1.0. A state with fewer than two unpaired electrons had our DFT code's light search for lower electronic states, and its standard one lowered none of 180 such states. In 139 defects, VASP's r²SCAN levels on the same structures differed by 0.02 eV on average (0.8% of the first layer's HSE06 gap). In 73 cases drawn at random, a wider search from another seed found a passivated form over 0.1 eV lower in r²SCAN for 21, by up to 3.44 eV (74% of its binding energy). In 69 cases, VASP's r²SCAN binding energy on the same structures differed by 0.03 eV on average (0.5%).", "notes": ["In HSE06's charge +6 the passivant has left the vacancy's neighbours, and bonds only to O225, O229 and O235. The vacancy has itself moved or spread, so that charge's energies and levels include a rearrangement, which the bare defect's may lack. ", "In HSE06's charge +5 the passivant has left the vacancy's neighbours, and bonds only to O225 and O229. The vacancy has itself moved or spread, so that charge's energies and levels include a rearrangement, which the bare defect's may lack. ", "In HSE06's charge +4 the passivated vacancy has moved or spread, by the test that the bare one has. Such a charge's energies and levels include that rearrangement.", "With the passivant: In HSE06 these atoms have left their sites in the clean stack, by up to 3.2 Å: in charge +6 and +5, O225; in charge +4, S262 and O225; in charge +3, S262. The energies and levels of such a charge include that rearrangement.", "With the passivant: The defect may have further levels in its own layer's wider gap, since a charge whose orbital lies in the bands of orthorhombic Hf₀.₅Zr₀.₅O₂ can't be kept on it here.", "With the passivant: In charge +6 it lies 1.6 Å into the amorphous SiO₂ from interface 1, orthorhombic Hf₀.₅Zr₀.₅O₂(100) under amorphous SiO₂.", "With the passivant: In charge +5 it lies 1.5 Å into the amorphous SiO₂ from interface 1, orthorhombic Hf₀.₅Zr₀.₅O₂(100) under amorphous SiO₂.", "With the passivant: In charge +4 it lies 1.5 Å into the amorphous SiO₂ from interface 1, orthorhombic Hf₀.₅Zr₀.₅O₂(100) under amorphous SiO₂."], "conventions": "Edges, levels and orbitals count from each functional's own valence edge of orthorhombic Hf₀.₅Zr₀.₅O₂, where that layer comes nearest to the bare defect. A built-in field makes that edge vary with depth, which moves any energy that changes the charge. A binding energy is what it takes to remove the passivant, and a reaction energy is negative where passivation gives energy off. A solid element has its r²SCAN structure, a dense k-mesh, and no spin unless it's Cr, Mn, Fe, Co or Ni. An energy at an edge or at mid-gap has the Fermi level there in orthorhombic Hf₀.₅Zr₀.₅O₂, and each defect in its lowest held charge. Atoms keep their numbers in the clean stack, added ones follow those, and z runs across the layers. Each near atom is at its periodic image nearest the defect, so a bond may cross the cell's edge. An IAO charge is an atom's charge in our DFT code's intrinsic atomic orbitals.", "band_edges_eV": {"HSE06": {"orthorhombic Hf₀.₅Zr₀.₅O₂": {"valence": 0.0, "conduction": 5.57}, "amorphous SiO₂": {"valence": -0.57, "conduction": 6.9}}, "HISS": {"orthorhombic Hf₀.₅Zr₀.₅O₂": {"valence": 0.0, "conduction": 6.44}, "amorphous SiO₂": {"valence": -0.62, "conduction": 7.93}}, "TASK": {"orthorhombic Hf₀.₅Zr₀.₅O₂": {"valence": 0.0, "conduction": 5.2}, "amorphous SiO₂": {"valence": -0.56, "conduction": 7.93}}, "r²SCAN": {"orthorhombic Hf₀.₅Zr₀.₅O₂": {"valence": 0.0, "conduction": 4.45}, "amorphous SiO₂": {"valence": -0.48, "conduction": 5.88}}, "G₀W₀ from HSE06, in the bulk crystal, on HSE06's scale, with no like correction to the defect's levels": {"known_error": "G₀W₀'s edges aren't shown to be better than the hybrids'. It has no vertex terms or vibrations, its gap of Si is 1.41 eV, or 26% over the 1.12 measured at room temperature, and a start from r²SCAN made seven crystals' gaps 6 to 15% narrower.", "orthorhombic Hf₀.₅Zr₀.₅O₂": {"valence": -0.77, "conduction": 5.62}}}, "binding_energy_eV": {"against a free S atom": {"with both in charge +2": {"HSE06": 1.16, "HISS": 1.19}, "with both in charge +1": {"HSE06": 2.83, "HISS": 2.94, "r²SCAN": 3.05}, "with both in charge 0": {"HSE06": 3.73, "HISS": 3.91, "r²SCAN": 3.89}, "with both in charge −1": {"HSE06": 3.39, "HISS": 3.61, "r²SCAN": 3.5}, "at the valence edge": {"HSE06": 8.81, "HISS": 10.91}, "at mid-gap": {"HSE06": 1.58, "HISS": 1.27, "r²SCAN": 2.26}, "at the conduction edge": {"HSE06": 2.88, "HISS": 2.96, "r²SCAN": 3.43}}}, "reaction_energy_at_mid-gap_eV": {"exchanging atoms with orthorhombic S₈": {"HSE06": 1.26, "HISS": 1.42, "r²SCAN": 0.69}, "from H₂S, giving off H₂": {"HSE06": 1.69, "HISS": 1.92, "r²SCAN": 0.97}}, "effect on the gap of orthorhombic Hf₀.₅Zr₀.₅O₂": {"bare, it has a deep level in the gap; with the passivant, it has a deep level in the gap, but in charge +6 and +5 the passivant has left the vacancy, though the search didn't reach charge +8, which may be lower": ["HSE06", "HISS", "TASK"], "bare, it has a deep level in the gap; with the passivant, it has a deep level in the gap, though the search didn't reach charge +8, which may be lower": ["r²SCAN"]}, "lowest_held_charges_as_the_Fermi_level_rises_through_that_gap": {"bare": {"HSE06": ["+2", "0", "−1", "−2"], "HISS": ["+2", "0", "−1", "−2"], "TASK": ["+2", "0", "−2"], "r²SCAN": ["+2", "0", "−1", "−2"]}, "passivated": {"HSE06": ["+6", "+5", "+4", "+2", "0", "−1"], "HISS": ["+6", "+5", "+4", "+2", "0", "−1"], "TASK": ["+6", "+5", "+4", "+2", "0", "−1"]}}, "charge_transition_levels_eV": {"bare": {"+2/+1, which are never the lowest together in HSE06": {"HSE06": 4.64, "HISS": 5.31, "TASK": 4.04, "r²SCAN": 3.77}, "+2/0": {"HSE06": 3.86, "HISS": 4.54, "TASK": 3.46, "r²SCAN": 3.04}, "+1/0, which are never the lowest together in HSE06": {"HSE06": 3.07, "HISS": 3.77, "TASK": 2.88, "r²SCAN": 2.31}, "0/−1": {"HSE06": 5.02, "HISS": 5.72, "TASK": 4.62, "r²SCAN": 4.18}, "−1/−2": {"HSE06": 5.05, "HISS": 5.8, "TASK": 4.49, "r²SCAN": 4.27}}, "passivated": {"+6/+5": {"HSE06": 1.02, "HISS": 1.44, "TASK": 0.25}, "+5/+4": {"HSE06": 1.74, "HISS": 2.32, "TASK": 1.29}, "+4/+3, which are never the lowest together in HSE06": {"HSE06": 3.52, "HISS": 4.06, "TASK": 3.0}, "+4/+2": {"HSE06": 2.45, "HISS": 2.99, "TASK": 1.78}, "+3/+2, which are never the lowest together in HSE06": {"HSE06": 1.38, "HISS": 1.91, "TASK": 0.57}, "+2/+1, which are never the lowest together in HSE06": {"HSE06": 2.97, "HISS": 3.55, "TASK": 2.37, "r²SCAN": 2.09}, "+2/0": {"HSE06": 2.57, "HISS": 3.18, "TASK": 2.01, "r²SCAN": 1.78}, "+1/0, which are never the lowest together in HSE06": {"HSE06": 2.17, "HISS": 2.81, "TASK": 1.64, "r²SCAN": 1.47}, "0/−1": {"HSE06": 5.36, "HISS": 6.01, "TASK": 4.97, "r²SCAN": 4.56}}}, "agreement_of_the_functionals": {"spread_of_the_binding_energy_at_mid-gap": "0.99 eV, or 63% of HSE06's binding energy", "all_give_the_reaction_with_the_elements_one_sign": true}, "bare_at_mid-gap_in_HSE06": [{"charge": "+2", "net_spin_moment_mu_B": 0, "atoms": [{"atom": "Si169", "bonds_angstrom": {"O254": 1.581, "O135": 1.611, "O214": 1.618, "O242": 1.688}, "bond_angles_degrees": [100.2, 105.0, 105.3, 108.2, 110.0, 125.3], "iao_charge": 1.76, "iao_charge_in_the_clean_stack": 1.77}, {"atom": "Hf46", "bonds_angstrom": {"O243": 1.926, "O121": 2.001, "O117": 2.021, "O225": 2.069, "O98": 2.193, "O103": 2.522}, "iao_charge": 1.54, "iao_charge_in_the_clean_stack": 1.56}, {"atom": "Zr44", "bonds_angstrom": {"O97": 1.989, "O250": 2.002, "O126": 2.069, "O103": 2.105, "O119": 2.219, "O242": 2.468}, "iao_charge": 1.65, "iao_charge_in_the_clean_stack": 1.64}, {"atom": "Hf50", "bonds_angstrom": {"O127": 1.94, "O119": 2.008, "O196": 2.022, "O105": 2.104, "O214": 2.137, "O92": 2.481, "O242": 2.817}, "iao_charge": 1.57, "iao_charge_in_the_clean_stack": 1.57}, {"atom": "O135", "bonds_angstrom": {"Si169": 1.611, "Si159": 1.657}, "bond_angles_degrees": [122.4], "iao_charge": -0.9, "iao_charge_in_the_clean_stack": -0.88}], "distances_across_the_defect_angstrom": {"Si169–Zr44": 3.71, "Hf46–Zr44": 4.03, "Si169–Hf46": 4.55}, "new_bonds_angstrom": {"Hf50–O92": 2.48, "O135–Si169": 1.61}, "broken_bonds_angstrom": {"Hf50–O135": 3.24}, "largest_move_of_a_host_atom_angstrom": {"within 5 Å": 1.09, "beyond": 0.4}, "localised_orbitals": [{"eV": 5.32, "spin": "both", "filling": 0.0, "share_on_the_near_atoms": 0.61, "largest_shares": {"Zr44": 0.4}}], "included_correction_for_periodic_images_eV": 0.1}], "passivated_in_HSE06": [{"charge": "+6", "net_spin_moment_mu_B": 0, "atoms": [{"atom": "S262", "bonds_angstrom": {"O225": 1.468, "O229": 1.525, "O235": 1.858}, "bond_angles_degrees": [98.0, 104.6, 109.1], "iao_charge": 1.68}, {"atom": "Zr42", "bonds_angstrom": {"O106": 2.018, "O118": 2.119, "O130": 2.132, "O98": 2.255, "O132": 2.3, "O197": 2.328, "O199": 2.441}, "iao_charge": 1.73, "iao_charge_in_the_clean_stack": 1.64}, {"atom": "O243", "bonds_angstrom": {"Si177": 1.626, "Hf46": 1.993}, "bond_angles_degrees": [137.2], "iao_charge": -0.84, "iao_charge_in_the_clean_stack": -0.7}, {"atom": "Zr45", "bonds_angstrom": {"O137": 1.956, "O127": 2.007, "O100": 2.037, "O117": 2.039, "O134": 2.174, "O101": 2.287}, "iao_charge": 1.61, "iao_charge_in_the_clean_stack": 1.57}, {"atom": "O225", "bonds_angstrom": {"S262": 1.468, "Zr44": 2.64, "Hf46": 2.73}, "bond_angles_degrees": [89.0, 107.2, 162.8], "iao_charge": -0.81, "iao_charge_in_the_clean_stack": -0.86}, {"atom": "Hf49", "bonds_angstrom": {"O137": 1.945, "O115": 2.042, "O126": 2.053, "O132": 2.09, "O205": 2.286, "O106": 2.331}, "iao_charge": 1.61, "iao_charge_in_the_clean_stack": 1.63}, {"atom": "O229", "bonds_angstrom": {"S262": 1.525, "Si176": 1.723}, "bond_angles_degrees": [123.9], "iao_charge": -0.77, "iao_charge_in_the_clean_stack": -0.85}, {"atom": "Hf50", "bonds_angstrom": {"O127": 1.932, "O119": 1.992, "O196": 2.054, "O105": 2.115, "O214": 2.13, "O92": 2.467, "O242": 2.593}, "iao_charge": 1.55, "iao_charge_in_the_clean_stack": 1.57}], "new_bonds_angstrom": {"Zr31–O130": 2.45, "Zr42–O199": 2.44, "Zr44–O225": 2.64, "Hf49–O106": 2.33, "Hf50–O92": 2.47, "O135–Si169": 1.61, "Si177–O243": 1.63, "O225–S262": 1.47, "O229–S262": 1.53, "O235–S262": 1.86}, "broken_bonds_angstrom": {"Zr42–O243": 3.16, "Zr45–O225": 3.86, "Hf49–O229": 3.25, "Hf50–O135": 3.29, "Si177–O225": 3.43}, "largest_move_of_a_host_atom_angstrom": {"within 5 Å": 2.03, "beyond": 0.97}, "localised_orbitals": [{"eV": 3.48, "spin": "both", "filling": 0.0, "share_on_the_near_atoms": 0.91, "largest_shares": {"S262": 0.44, "O235": 0.16, "O225": 0.11, "O229": 0.07}}], "included_correction_for_periodic_images_eV": 1.61}, {"charge": "+5", "net_spin_moment_mu_B": 1, "atoms": [{"atom": "S262", "bonds_angstrom": {"O225": 1.506, "O229": 1.556}, "bond_angles_degrees": [109.4], "iao_charge": 1.27}, {"atom": "Zr42", "bonds_angstrom": {"O106": 2.022, "O118": 2.125, "O130": 2.134, "O98": 2.193, "O197": 2.289, "O132": 2.336, "O199": 2.396}, "iao_charge": 1.71, "iao_charge_in_the_clean_stack": 1.64}, {"atom": "O243", "bonds_angstrom": {"Si177": 1.626, "Hf46": 1.966}, "bond_angles_degrees": [140.7], "iao_charge": -0.83, "iao_charge_in_the_clean_stack": -0.7}, {"atom": "Zr45", "bonds_angstrom": {"O137": 1.932, "O127": 2.015, "O100": 2.052, "O117": 2.063, "O134": 2.176, "O101": 2.262}, "iao_charge": 1.61, "iao_charge_in_the_clean_stack": 1.57}, {"atom": "O225", "bonds_angstrom": {"S262": 1.506, "Zr44": 2.267}, "bond_angles_degrees": [121.9], "iao_charge": -0.78, "iao_charge_in_the_clean_stack": -0.86}, {"atom": "Hf46", "bonds_angstrom": {"O243": 1.966, "O121": 1.967, "O117": 2.026, "O98": 2.069, "O103": 2.111}, "iao_charge": 1.58, "iao_charge_in_the_clean_stack": 1.56}, {"atom": "Hf49", "bonds_angstrom": {"O137": 1.934, "O115": 2.049, "O126": 2.054, "O132": 2.099, "O205": 2.244, "O106": 2.346}, "iao_charge": 1.6, "iao_charge_in_the_clean_stack": 1.63}, {"atom": "O229", "bonds_angstrom": {"S262": 1.556, "Si176": 1.693}, "bond_angles_degrees": [125.6], "iao_charge": -0.77, "iao_charge_in_the_clean_stack": -0.85}], "new_bonds_angstrom": {"Zr31–O130": 2.43, "Zr42–O199": 2.4, "Zr44–O225": 2.27, "Hf48–O250": 2.32, "Hf49–O106": 2.35, "Hf50–O92": 2.59, "O135–Si169": 1.62, "Si177–O243": 1.63, "O225–S262": 1.51, "O229–S262": 1.56}, "broken_bonds_angstrom": {"Zr42–O243": 3.35, "Zr45–O225": 4.09, "Hf46–O225": 3.22, "Hf49–O229": 3.08, "Hf50–O135": 3.15, "Si177–O225": 3.86}, "largest_move_of_a_host_atom_angstrom": {"within 5 Å": 2.53, "beyond": 0.9}, "hirshfeld_spins": {"S262": 0.54, "O225": 0.18, "O229": 0.1}, "hyperfine_couplings_MHz": [{"atom": "S262", "isotope": "S-33", "isotropic": 40.8, "principal_values": [-39.7, -31.5, 193.8]}, {"atom": "O225", "isotope": "O-17", "isotropic": -20.9, "principal_values": [-86.1, 10.4, 13.1]}, {"atom": "O235", "isotope": "O-17", "isotropic": -41.4, "principal_values": [-58.3, -33.0, -32.9]}, {"atom": "O229", "isotope": "O-17", "isotropic": -24.8, "principal_values": [-58.1, -9.7, -6.5]}], "localised_orbitals": [{"eV": -0.01, "spin": "up", "filling": 1.0, "share_on_the_near_atoms": 0.93, "largest_shares": {"S262": 0.46, "O225": 0.17, "O229": 0.11, "O235": 0.09}}, {"eV": 2.58, "spin": "down", "filling": 0.0, "share_on_the_near_atoms": 0.95, "largest_shares": {"S262": 0.52, "O225": 0.16, "O229": 0.1}}], "included_correction_for_periodic_images_eV": 0.78}, {"charge": "+4", "net_spin_moment_mu_B": 0, "atoms": [{"atom": "S262", "bonds_angstrom": {"O225": 1.553, "O229": 1.648, "Si175": 2.436}, "bond_angles_degrees": [97.5, 103.7, 104.5], "iao_charge": 0.94}, {"atom": "Zr42", "bonds_angstrom": {"O106": 2.021, "O118": 2.068, "O130": 2.125, "O197": 2.181, "O132": 2.19, "O98": 2.223}, "iao_charge": 1.68, "iao_charge_in_the_clean_stack": 1.64}, {"atom": "O243", "bonds_angstrom": {"Si177": 1.628, "Hf46": 1.951}, "bond_angles_degrees": [141.7], "iao_charge": -0.82, "iao_charge_in_the_clean_stack": -0.7}, {"atom": "Zr45", "bonds_angstrom": {"O137": 1.912, "O127": 2.016, "O100": 2.072, "O117": 2.086, "O134": 2.148, "O101": 2.236}, "iao_charge": 1.59, "iao_charge_in_the_clean_stack": 1.57}, {"atom": "O225", "bonds_angstrom": {"S262": 1.553, "Zr44": 2.109}, "bond_angles_degrees": [126.9], "iao_charge": -0.8, "iao_charge_in_the_clean_stack": -0.86}, {"atom": "Hf46", "bonds_angstrom": {"O243": 1.951, "O121": 1.958, "O117": 2.026, "O98": 2.087, "O103": 2.095}, "iao_charge": 1.57, "iao_charge_in_the_clean_stack": 1.56}, {"atom": "Hf50", "bonds_angstrom": {"O127": 1.949, "O119": 1.994, "O196": 2.045, "O105": 2.094, "O214": 2.147, "O242": 2.477, "O92": 2.683}, "iao_charge": 1.56, "iao_charge_in_the_clean_stack": 1.57}, {"atom": "O135", "bonds_angstrom": {"Si169": 1.622, "Si159": 1.649}, "bond_angles_degrees": [122.1], "iao_charge": -0.89, "iao_charge_in_the_clean_stack": -0.88}], "new_bonds_angstrom": {"Zr44–O225": 2.11, "Hf48–O250": 2.22, "Hf49–O106": 2.54, "Hf50–O92": 2.68, "O135–Si169": 1.62, "Si175–S262": 2.44, "Si177–O243": 1.63, "O225–S262": 1.55, "O229–S262": 1.65}, "broken_bonds_angstrom": {"Zr42–O243": 3.55, "Zr45–O225": 4.4, "Hf46–O225": 3.61, "Hf50–O135": 3.04, "Si177–O225": 4.04}, "largest_move_of_a_host_atom_angstrom": {"within 5 Å": 2.84, "beyond": 0.82}, "localised_orbitals": [{"eV": 0.43, "spin": "both", "filling": 1.0, "share_on_the_near_atoms": 0.95, "largest_shares": {"S262": 0.45, "O225": 0.18}}], "included_correction_for_periodic_images_eV": 0.35}, {"charge": "+3", "net_spin_moment_mu_B": 1, "atoms": [{"atom": "S262", "bonds_angstrom": {"O225": 1.65, "Zr44": 2.739}, "bond_angles_degrees": [118.9], "iao_charge": 0.46}, {"atom": "Zr45", "bonds_angstrom": {"O137": 1.897, "O127": 2.029, "O100": 2.035, "O117": 2.093, "O134": 2.15, "O101": 2.21}, "iao_charge": 1.55, "iao_charge_in_the_clean_stack": 1.57}, {"atom": "O225", "bonds_angstrom": {"S262": 1.65, "Si177": 1.783, "Hf46": 2.218}, "bond_angles_degrees": [115.1, 119.1, 122.8], "iao_charge": -0.69, "iao_charge_in_the_clean_stack": -0.86}, {"atom": "Hf50", "bonds_angstrom": {"O127": 1.952, "O119": 1.988, "O196": 2.023, "O105": 2.098, "O214": 2.171, "O242": 2.568, "O92": 2.722}, "iao_charge": 1.57, "iao_charge_in_the_clean_stack": 1.57}, {"atom": "O135", "bonds_angstrom": {"Si169": 1.617, "Si159": 1.659}, "bond_angles_degrees": [123.4], "iao_charge": -0.9, "iao_charge_in_the_clean_stack": -0.88}], "new_bonds_angstrom": {"Zr44–S262": 2.74, "Hf50–O92": 2.72, "O135–Si169": 1.62, "O225–S262": 1.65}, "broken_bonds_angstrom": {"Zr45–O225": 3.28, "Hf50–O135": 3.07}, "largest_move_of_a_host_atom_angstrom": {"within 5 Å": 1.09, "beyond": 0.94}, "hirshfeld_spins": {"S262": 0.67, "O225": 0.11}, "hyperfine_couplings_MHz": [{"atom": "S262", "isotope": "S-33", "isotropic": 18.6, "principal_values": [-68.0, -63.1, 187.0]}, {"atom": "O225", "isotope": "O-17", "isotropic": -14.0, "principal_values": [-55.2, 6.2, 7.0]}, {"atom": "O126", "isotope": "O-17", "isotropic": -15.2, "principal_values": [-35.4, -5.2, -5.0]}, {"atom": "O254", "isotope": "O-17", "isotropic": -18.3, "principal_values": [-29.0, -12.9, -12.9]}], "localised_orbitals": [{"eV": -0.25, "spin": "up", "filling": 1.0, "share_on_the_near_atoms": 0.78, "largest_shares": {"S262": 0.41, "O225": 0.1, "O126": 0.09, "O229": 0.08}}, {"eV": -0.17, "spin": "up", "filling": 1.0, "share_on_the_near_atoms": 0.82, "largest_shares": {"S262": 0.42, "O229": 0.17}}, {"eV": 0.07, "spin": "down", "filling": 1.0, "share_on_the_near_atoms": 0.88, "largest_shares": {"S262": 0.46, "O229": 0.16}}, {"eV": 2.5, "spin": "down", "filling": 0.0, "share_on_the_near_atoms": 0.96, "largest_shares": {"S262": 0.64, "O225": 0.11}}], "included_correction_for_periodic_images_eV": 0.36}, {"charge": "+2", "net_spin_moment_mu_B": 0, "atoms": [{"atom": "S262", "bonds_angstrom": {"O225": 1.715, "Hf46": 2.524, "Zr44": 2.803}, "bond_angles_degrees": [61.9, 93.1, 110.2], "iao_charge": 0.06}, {"atom": "Hf50", "bonds_angstrom": {"O127": 1.948, "O119": 1.993, "O196": 2.042, "O105": 2.098, "O214": 2.2, "O242": 2.59, "O92": 2.795}, "iao_charge": 1.58, "iao_charge_in_the_clean_stack": 1.57}, {"atom": "O135", "bonds_angstrom": {"Si169": 1.626, "Si159": 1.664}, "bond_angles_degrees": [122.8], "iao_charge": -0.89, "iao_charge_in_the_clean_stack": -0.88}], "new_bonds_angstrom": {"Zr44–S262": 2.8, "Hf46–S262": 2.52, "Hf50–O92": 2.8, "O135–Si169": 1.63, "O225–S262": 1.71}, "broken_bonds_angstrom": {"Hf50–O135": 2.87}, "largest_move_of_a_host_atom_angstrom": {"within 5 Å": 1.19, "beyond": 0.33}, "localised_orbitals": [{"eV": 0.09, "spin": "both", "filling": 1.0, "share_on_the_near_atoms": 0.86, "largest_shares": {"S262": 0.54, "O225": 0.13}}, {"eV": 0.23, "spin": "both", "filling": 1.0, "share_on_the_near_atoms": 0.9, "largest_shares": {"S262": 0.57}}, {"eV": 4.73, "spin": "both", "filling": 0.0, "share_on_the_near_atoms": 0.79, "largest_shares": {"S262": 0.27, "Zr44": 0.25, "O225": 0.1, "O242": 0.04}}], "included_correction_for_periodic_images_eV": 0.17}, {"charge": "+1", "net_spin_moment_mu_B": 1, "atoms": [{"atom": "S262", "bonds_angstrom": {"Hf46": 2.493, "Zr44": 2.567}, "bond_angles_degrees": [99.8], "iao_charge": -0.23}, {"atom": "Hf50", "bonds_angstrom": {"O127": 1.943, "O119": 2.002, "O196": 2.042, "O105": 2.102, "O214": 2.183, "O242": 2.543}, "iao_charge": 1.57, "iao_charge_in_the_clean_stack": 1.57}, {"atom": "O135", "bonds_angstrom": {"Si169": 1.633, "Si159": 1.661}, "bond_angles_degrees": [122.2], "iao_charge": -0.9, "iao_charge_in_the_clean_stack": -0.88}], "new_bonds_angstrom": {"Zr44–S262": 2.57, "Hf46–S262": 2.49, "O135–Si169": 1.63}, "broken_bonds_angstrom": {"Hf50–O135": 2.86}, "largest_move_of_a_host_atom_angstrom": {"within 5 Å": 1.27, "beyond": 0.36}, "hirshfeld_spins": {"S262": 0.65, "O225": 0.14}, "hyperfine_couplings_MHz": [{"atom": "S262", "isotope": "S-33", "isotropic": 32.8, "principal_values": [-41.3, -40.5, 180.1]}, {"atom": "O225", "isotope": "O-17", "isotropic": -126.5, "principal_values": [-174.6, -102.6, -102.4]}, {"atom": "O242", "isotope": "O-17", "isotropic": -18.2, "principal_values": [-26.2, -14.2, -14.2]}, {"atom": "O254", "isotope": "O-17", "isotropic": -11.5, "principal_values": [-21.6, -6.5, -6.4]}], "localised_orbitals": [{"eV": 0.24, "spin": "down", "filling": 1.0, "share_on_the_near_atoms": 0.86, "largest_shares": {"S262": 0.57}}, {"eV": 0.42, "spin": "up", "filling": 1.0, "share_on_the_near_atoms": 0.91, "largest_shares": {"S262": 0.61}}, {"eV": 0.69, "spin": "down", "filling": 1.0, "share_on_the_near_atoms": 0.93, "largest_shares": {"S262": 0.63}}, {"eV": 1.01, "spin": "up", "filling": 1.0, "share_on_the_near_atoms": 0.91, "largest_shares": {"S262": 0.54, "O225": 0.19}}, {"eV": 3.58, "spin": "down", "filling": 0.0, "share_on_the_near_atoms": 0.93, "largest_shares": {"S262": 0.56, "O225": 0.12}}], "included_correction_for_periodic_images_eV": 0.03}, {"charge": "0", "net_spin_moment_mu_B": 0, "atoms": [{"atom": "S262", "bonds_angstrom": {"Si169": 2.034, "Hf46": 2.534, "Zr44": 2.582}, "bond_angles_degrees": [86.1, 100.8, 115.1], "iao_charge": -0.42}], "new_bonds_angstrom": {"Zr44–S262": 2.58, "Hf46–S262": 2.53, "Si169–S262": 2.03}, "largest_move_of_a_host_atom_angstrom": {"within 5 Å": 0.53, "beyond": 0.15}, "localised_orbitals": [{"eV": 0.03, "spin": "both", "filling": 1.0, "share_on_the_near_atoms": 0.47, "largest_shares": {"S262": 0.27, "O135": 0.08, "O137": 0.05}}, {"eV": 0.27, "spin": "both", "filling": 1.0, "share_on_the_near_atoms": 0.69, "largest_shares": {"S262": 0.28, "O225": 0.18, "O134": 0.11, "O254": 0.05}}, {"eV": 0.62, "spin": "both", "filling": 1.0, "share_on_the_near_atoms": 0.85, "largest_shares": {"S262": 0.48, "O225": 0.12}}], "included_correction_for_periodic_images_eV": 0.0, "near_atoms_angstrom": {"S262": [0.0, 0.0, 0.0], "Si169": [0.01, 1.99, 0.42], "O225": [-0.9, -2.28, -0.37], "Hf46": [-1.84, -0.76, -1.56], "Zr44": [1.88, 0.53, -1.69], "O254": [-0.43, 2.03, 1.94], "O242": [1.61, 2.38, 0.09], "O235": [0.01, -0.6, 2.89], "O103": [0.29, 0.15, -3.03], "O214": [-0.75, 2.91, -0.66], "O250": [3.2, 0.11, -0.25], "O126": [1.96, -1.53, -2.08], "Si162": [-0.54, 0.9, 3.11], "O121": [-2.52, 1.1, -2.02], "O229": [2.25, -2.49, 0.94], "Si177": [-1.45, -3.27, 0.82], "O117": [-0.99, -2.06, -2.86]}}, {"charge": "−1", "net_spin_moment_mu_B": 1, "atoms": [{"atom": "S262", "bonds_angstrom": {"Si169": 2.022, "Hf46": 2.505, "Zr44": 2.593}, "bond_angles_degrees": [82.8, 98.8, 115.7], "iao_charge": -0.4}, {"atom": "Zr44", "bonds_angstrom": {"O250": 2.024, "O103": 2.163, "O97": 2.207, "O126": 2.237, "O119": 2.336, "O242": 2.518, "S262": 2.593}, "iao_charge": 1.19, "iao_charge_in_the_clean_stack": 1.64}], "new_bonds_angstrom": {"Zr44–S262": 2.59, "Hf46–S262": 2.51, "Si169–S262": 2.02}, "largest_move_of_a_host_atom_angstrom": {"within 5 Å": 0.59, "beyond": 0.15}, "hirshfeld_spins": {"Zr44": 0.67}, "hyperfine_couplings_MHz": [{"atom": "Zr44", "isotope": "Zr-91", "isotropic": 120.0, "principal_values": [91.9, 103.9, 164.1]}, {"atom": "Si169", "isotope": "Si-29", "isotropic": -22.1, "principal_values": [-24.1, -21.3, -21.0]}, {"atom": "O97", "isotope": "O-17", "isotropic": 3.4, "principal_values": [-1.7, 5.2, 6.5]}, {"atom": "Zr33", "isotope": "Zr-91", "isotropic": 4.6, "principal_values": [3.2, 5.0, 5.7]}], "localised_orbitals": [{"eV": 0.56, "spin": "down", "filling": 1.0, "share_on_the_near_atoms": 0.69, "largest_shares": {"S262": 0.24, "O225": 0.2, "O134": 0.11, "O254": 0.07}}, {"eV": 0.86, "spin": "up", "filling": 1.0, "share_on_the_near_atoms": 0.88, "largest_shares": {"S262": 0.53}}, {"eV": 0.9, "spin": "down", "filling": 1.0, "share_on_the_near_atoms": 0.89, "largest_shares": {"S262": 0.54}}, {"eV": 4.94, "spin": "up", "filling": 1.0, "share_on_the_near_atoms": 0.8, "largest_shares": {"Zr44": 0.59}}], "included_correction_for_periodic_images_eV": 0.05}], "higher_forms_with_the_passivant": {"charge +6": {"HSE06": [{"eV_higher": 0.41, "net_spin_moment_mu_B": 0, "new_bonds_angstrom": {"Hf49–O106": 2.26, "Hf49–O250": 2.44, "Hf50–O92": 2.34, "O135–Si169": 1.61, "Si186–O204": 1.7, "O225–S262": 1.57, "O229–S262": 1.53, "O235–S262": 1.54}, "broken_bonds_angstrom": {"Zr45–O225": 3.2, "Hf46–O225": 3.07, "Hf49–O205": 2.95, "Hf49–O229": 3.51, "Hf50–O135": 3.42, "Hf50–O242": 2.84, "Si186–O235": 3.12}}]}, "charge +4": {"HSE06": [{"eV_higher": 2.72, "net_spin_moment_mu_B": 2, "new_bonds_angstrom": {"Zr44–S262": 2.96, "Hf50–O92": 2.62, "O135–Si169": 1.62, "O225–S262": 1.62}, "broken_bonds_angstrom": {"Zr45–O225": 3.27, "Hf50–O135": 3.15}}]}, "charge +2": {"r²SCAN": [{"eV_higher": 0.5, "net_spin_moment_mu_B": 0, "new_bonds_angstrom": {"Zr44–O225": 2.29, "Hf50–O92": 2.78, "O135–Si169": 1.62, "Si177–O243": 1.66, "O225–S262": 1.68}, "broken_bonds_angstrom": {"Zr44–O242": 2.91, "Zr45–O225": 2.85, "Hf50–O135": 3.02, "Si177–O225": 3.14}}, {"eV_higher": 0.71, "net_spin_moment_mu_B": 0, "new_bonds_angstrom": {"Zr44–O225": 2.28, "Hf46–S262": 2.45, "O135–Si169": 1.64, "Si177–S262": 2.23, "O225–S262": 1.67}, "broken_bonds_angstrom": {"Zr45–O225": 3.8, "Si177–O225": 3.19}}, {"eV_higher": 1.02, "net_spin_moment_mu_B": 0, "new_bonds_angstrom": {"Zr31–O130": 2.51, "Zr42–O199": 2.71, "Zr44–O225": 2.06, "Hf46–S262": 2.54, "Hf48–O250": 2.28, "O135–Si169": 1.74, "Si169–S262": 2.38, "Si177–O243": 1.65, "O225–S262": 1.61}, "broken_bonds_angstrom": {"Zr45–O225": 4.45, "Hf46–O225": 3.59, "Si177–O225": 4.08}}, {"eV_higher": 1.25, "net_spin_moment_mu_B": 0, "new_bonds_angstrom": {"Zr44–S262": 2.68, "Si169–S262": 2.2, "O225–S262": 1.7}, "broken_bonds_angstrom": {"Zr45–O225": 3.55}}]}, "charge +1": {"r²SCAN": [{"eV_higher": 0.9, "net_spin_moment_mu_B": 1, "new_bonds_angstrom": {"Zr44–S262": 2.62, "Hf46–S262": 2.57, "Si169–S262": 2.11}}]}, "charge 0": {"HSE06": [{"eV_higher": 0.11, "net_spin_moment_mu_B": 0, "new_bonds_angstrom": {"Zr44–S262": 2.54, "Hf46–S262": 2.49, "O135–Si169": 1.86, "Si169–S262": 2.21}}], "r²SCAN": [{"eV_higher": 0.13, "net_spin_moment_mu_B": 0, "new_bonds_angstrom": {"Zr44–S262": 2.55, "Hf46–S262": 2.48, "O135–Si169": 1.86, "Si169–S262": 2.22}}]}, "charge −1": {"HSE06": [{"eV_higher": 0.11, "net_spin_moment_mu_B": 1, "new_bonds_angstrom": {"Zr44–S262": 2.56, "Hf46–S262": 2.46, "O135–Si169": 1.86, "Si169–S262": 2.18}}], "r²SCAN": [{"eV_higher": 0.11, "net_spin_moment_mu_B": 1, "new_bonds_angstrom": {"Zr44–S262": 2.57, "Hf46–S262": 2.46, "O135–Si169": 1.87, "Si169–S262": 2.19}}]}}, "charges_tried_and_not_held_with_the_passivant": {"HSE06": {"−2": "an electron lay in the stack's own empty states, wholly or in part"}, "r²SCAN": {"+3": "the charge or a change of bonds went elsewhere in the stack", "−2": "an electron lay in the stack's own empty states, wholly or in part"}}, "binding_energy_in_a_second_code_eV": {"about": "r²SCAN single points on the same structures, against a free S atom, with both cells in charge 0 and no correction for their images.", "VASP 6.6.1": 3.88, "our DFT code": 3.89}, "run_times": ["r²SCAN relaxation in our DFT code, 46 runs (260 to 261 atoms): 146 to 2,716 s each on 16 vCPUs (AMD EPYC, AMD EPYC 9755, AMD EPYC 9R45, Intel Xeon, Intel Xeon 6975P-C, Intel Xeon Platinum 8259CL).", "search of the defect's forms with the learned potential PET-MAD, 4 runs (260 to 261 atoms): 217 to 302 s each on 16 vCPUs (AMD EPYC, Intel Xeon).", "r²SCAN single point with a search for lower states in our DFT code, 6 runs (260 to 261 atoms): 239 to 1,755 s each on 16 vCPUs (AMD EPYC, AMD EPYC 9755, Intel Xeon, Intel Xeon 6975P-C).", "r²SCAN rough single points on the proposed forms in our DFT code, 6 runs (260 to 261 atoms): 51 to 217 s each on 16 vCPUs (AMD EPYC, AMD EPYC 9R45, Intel Xeon).", "relaxations with a learned potential, and not DFT, 18 runs (260 to 261 atoms): 9 to 18 s each on one shared H100.", "HSE06 relaxation in our DFT code, 4 runs (260 to 261 atoms): 552 to 1,819 s each on 16 vCPUs (AMD EPYC, Intel Xeon).", "HSE06 single point with a search for lower states in our DFT code (261 atoms): 51 s on one H200.", "HSE06 relaxation in our DFT code, 4 runs (260 to 261 atoms): 1,517 to 3,078 s each on 32 vCPUs (AMD EPYC, Intel Xeon).", "HSE06 single point with a search for lower states in our DFT code, 5 runs (260 atoms): 1,076 to 2,463 s each on 32 vCPUs (AMD EPYC, Intel Xeon).", "HISS single point with a search for lower states in our DFT code, 5 runs (260 atoms): 1,168 to 3,014 s each on 32 vCPUs (AMD EPYC, AMD EPYC 9755, Intel Xeon).", "HISS single point with a search for lower states in our DFT code, 9 runs (261 atoms): 71 to 109 s each on one H100.", "TASK single point with a search for lower states in our DFT code, 6 runs (260 to 261 atoms): 261 to 1,883 s each on 16 vCPUs (AMD EPYC, Intel Xeon).", "r²SCAN relaxation in our DFT code, 18 runs (261 atoms): 17 to 52 s each on one H100.", "r²SCAN single point with a search for lower states in our DFT code, 4 runs (261 atoms): 17 to 32 s each on one H100.", "HSE06 relaxation in our DFT code, 13 runs (261 atoms): 21 to 108 s each on one H100.", "HSE06 single point with a search for lower states in our DFT code, 9 runs (261 atoms): 53 to 115 s each on one H100.", "TASK single point with a search for lower states in our DFT code, 8 runs (261 atoms): 17 to 23 s each on one H100."]}